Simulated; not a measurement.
{"formula": "Fr4AmO5", "space_group": "C2", "property": "Bader charges", "method": {"name": "r²SCAN, with Bader's analysis of the density", "program": "our DFT code", "known_error": "In our tests on over 100 crystals, our DFT code's and VASP's mean charges of an element differed by 0.01 e in the median, and by about 0.3 e at most, in perchlorates, where our DFT code's match a calculation with all the electrons."}, "notes": ["Sites are numbered by element in the order of the structure's list, and are given only where an element's atoms differ by 0.05 e or more.", "A Bader charge is not an oxidation state: in a salt it's usually smaller, and in an alloy it also counts how the atoms share the space.", "Our own script averages the atoms' charges, and gives any maximum of the density on a bond between two like atoms of a non-metal or metalloid to those atoms.", "The values leave out spin–orbit coupling.", "The remaining notes are on the crystal's structure and ground state.", "Nearly all the compounds of Am and Fr from which the hull is built are copies of like elements' compounds, so a missing competing phase is likelier than usual.", "A partly filled 5f shell has several states in r²SCAN, and a calculation can end in one that is up to 0.1 eV per atom above the lowest, with another gap and another ranking of the magnetic orders. An order of the 5f electrons can distort a crystal far more here than it really does: in our tests it strained a cubic one by 3.5%. In our tests against measurement, r²SCAN bound trivalent americium too weakly, by about 0.8 eV for each Am atom, and tetravalent by 0.4. So it can make americium divalent where it really isn't.", "The ground state's moments on americium are the spins alone, without the orbital moments that spin–orbit coupling brings. In trivalent americium, the usual kind, the orbital moment cancels the spin, so americium may really have no moment.", "r²SCAN puts the filled 5f levels of americium too high and the empty ones too low, so the real gap may be much wider than r²SCAN's, as it was by 1.5 to 2 eV in our tests of three dioxides.", "r²SCAN can choose the wrong magnetic order, or give one to a crystal that really has none."], "caution": "The crystal's structure or ground state is in some doubt; see the notes after the results.", "structure": {"cell": {"a": 12.85, "b": 6.18, "c": 9.096, "beta": 134.14}, "sites": [["Fr", "4c", 0.0958, 0, 0.7994], ["Fr", "4c", 0.2027, 0.5139, 0.6041], ["Am", "2a", 0, 0.482, 0], ["O", "2a", 0, 0.1458, 0], ["O", "4c", 0.0723, 0.4876, 0.8685], ["O", "4c", 0.2057, 0.5393, 0.2778]], "relaxed_in": "r²SCAN", "starting_structure": "a guess, made by putting other elements into another crystal's structure, with its cell estimated from like compounds, by learned potentials and a fit to DFT's volumes"}, "values": {"mean_charges_e": {"Fr": 0.84, "Am": 2.38, "O": -1.15}, "charges_of_unlike_sites_e": {"O1": -1.24, "O2": -1.07, "O3": -1.19}, "mean_basin_volumes_Å3": {"Fr": 38.8, "Am": 16.9, "O": 17.4}}, "ground_state": {"method": "r²SCAN", "program": "our DFT code", "energy_above_hull_meV_per_atom": 22, "magnetic_order": "antiferromagnetic", "kind_of_order_is_decided_in_this_method": false}, "notes_on_the_results": {"notes": ["The remaining notes are on the crystal's structure and ground state.", "The crystal's relaxation began in space group I4 with 10 atoms in the primitive cell, and didn't keep that symmetry.", "The crystal lies 22 meV per atom above another structure of this formula, one built by analogy with a form of K₄UO₅, in space group P-1.", "The magnetic order is undecided, since the lowest states are too close to rank with confidence."]}, "run_times": {"this_property": ["Our DFT code, r²SCAN single point with Bader charges (20 atoms, 84 k-points, spin-polarised): 3.1 min on 16 vCPUs (Intel Xeon)."]}}